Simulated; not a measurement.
{"material": "amorphous Si₄₇B₂₈Al₂₅ oxynitride with 47% N", "family": "silicate glasses and oxynitrides", "design": {"base": "Si", "second": "B", "second_percent": 28, "third": "Al", "third_percent": 25, "fourth": null, "fourth_percent": 0, "nitrogen": 47}, "nominal_atomic_percent": {"Al": 10.4, "B": 11.64, "N": 27.46, "O": 30.96, "Si": 19.54}, "method": "One cell of this glass, which learned potentials quenched from the melt and DFT then relaxed. One cell's values scatter about the glass's. Springs kept the hot anions from pairing. So fast a quench leaves more disorder than a real glass has, and the composition may really crystallise or unmix. VASP then calculated the cells in r²SCAN+rVV10 at one k-point, without spin. A cell counts as relaxed if no force is over 0.15 eV/Å. A learned potential proposes how the ions follow a strain or a field, and directions in which it slides are pinned. That can leave one cell's modulus a fifth too high. The moduli are Voigt's averages, an upper bound. Neighbours are counted within 1.32 times the cation's usual distance to its three nearest anions, and their means are over the cations. The mean bond length averages each kind of bond's median. The formation energy is from the elements' crystals and molecules, whose runs had their own cutoff and k-meshes, with no correction. The electrons' responses are plain r²SCAN's. The spectrum is of independent electrons on a finer mesh, with the empty bands raised by HSE06's shift. Tauc's line is fitted where α is 30,000 to 200,000 per cm, and no gap is given where it ends well below the cells' lowest transitions. The index is at 633 nm, from ε∞ in a finite field, with that spectrum's dispersion.", "check_against_measurements": {"summary": "Against measurements on dense films and bulk glasses of oxides and oxynitrides, this method's mean error, and its root-mean-square error in a change, were: density 1% low and 5% (45 cases); Young's modulus 18% low and 21% (29 cases); index 1% high and 3% (34 cases); dielectric constant κ 3% low and 37% (76 cases); Tauc gap 13% low and 23% (31 cases, and 1 with no value). Over amorphous materials of all sorts, they were 1% high and 2% for 50 bond lengths, and 1% high and 13% for 53 coordination numbers. No formation energy or thermal conductivity was compared.", "properties": {"density": {"bar": "met", "least_change_taken_as_resolved": "12%"}, "Young's modulus": {"bar": "missed, with an error in a change of 21% (23% among films), against a bar of 11% and 64% for predicting no change", "least_change_taken_as_resolved": "26%"}, "refractive index": {"bar": "missed, with an error in a change of 4.1% among films, against a bar of 3.5% and 19% for predicting no change", "least_change_taken_as_resolved": "7%"}, "dielectric constant κ": {"bar": "missed, with an error in a change of 37% (45% among films), against a bar of 15% and 90% for predicting no change", "least_change_taken_as_resolved": "45%"}, "Tauc gap": {"bar": "missed, with an error in a change of 23%, against a bar of 9% and 39% for predicting no change", "least_change_taken_as_resolved": "26%"}, "mean bond length": {"bar": "missed, with an error in a change of 2.7% among films, against a bar of 2% and 22% for predicting no change", "least_change_taken_as_resolved": "4%"}, "mean coordination number": {"bar": "missed, with an error in a change of 13% (15% among films), against a bar of 10% and 69% for predicting no change", "least_change_taken_as_resolved": "17%"}}}, "caution": "Some of these results are doubtful; see the notes after them.", "atoms_in_the_cell": {"Al": 11, "B": 12, "N": 27, "O": 32, "Si": 19}, "density_g_per_cm3": 2.679, "youngs_modulus_gpa": 141.131, "mean_coordination": 3.81, "mean_bond_length_angstrom": 1.684, "formation_energy_ev_per_atom": -1.987, "bulk_modulus_gpa": 114.442, "shear_modulus_gpa": 54.513, "failures": [], "structure_from_the_learned_potential": {"cubic_cell_side_angstrom": 10.505, "positions_angstrom": {"Al": [[10.237, 2.836, 6.52], [6.276, 10.138, 7.931], [0.556, 7.176, 3.258], [7.551, 0.136, 2.647], [1.219, 6.937, 0.45], [2.414, 3.993, 9.557], [8.734, 2.925, 1.135], [5.069, 4.504, 7.234], [3.444, 0.871, 9.51], [2.005, 2.171, 4.686], [6.27, 7.244, 6.274]], "B": [[4.78, 3.017, 3.744], [4.846, 3.215, 9.781], [2.918, 3.263, 2.211], [2.753, 7.375, 8.585], [0.168, 0.504, 4.789], [6.221, 1.144, 4.824], [6.153, 1.672, 0.584], [4.702, 5.852, 9.71], [6.208, 7.493, 0.526], [2.78, 6.438, 2.292], [6.045, 9.86, 0.425], [1.765, 0.05, 2.584]], "N": [[9.889, 1.893, 10.365], [2.07, 2.166, 9.201], [7.713, 7.354, 0.576], [2.899, 7.874, 7.177], [10.328, 1.896, 4.662], [5.48, 1.884, 3.985], [4.434, 4.438, 9.342], [3.857, 4.741, 5.838], [8.206, 8.863, 2.803], [7.965, 10.353, 7.254], [6.275, 0.435, 1.33], [9.93, 10.118, 5.665], [1.77, 8.052, 4.387], [7.636, 0.714, 4.503], [0.786, 5.13, 10.289], [1.493, 0.288, 4.066], [1.438, 5.897, 2.241], [3.007, 9.784, 2.556], [4.905, 1.972, 10.263], [7.59, 8.297, 5.406], [1.536, 7.616, 9.28], [2.42, 3.664, 1.055], [5.818, 6.164, 0.024], [3.248, 2.951, 3.454], [4.192, 0.151, 7.893], [5.459, 4.347, 3.694], [5.393, 8.598, 0.931]], "O": [[6.237, 5.769, 7.231], [10.264, 3.674, 8.303], [8.039, 3.374, 3.626], [3.78, 9.569, 5.367], [1.332, 3.415, 5.941], [2.878, 7.464, 1.27], [7.098, 2.619, 0.538], [10.423, 1.356, 7.663], [0.301, 7.789, 6.72], [10.113, 3.781, 1.899], [0.926, 0.319, 1.565], [8.519, 4.771, 9.981], [10.169, 9.381, 8.526], [10.4, 7.715, 1.486], [3.861, 6.828, 9.24], [9.638, 6.937, 4.094], [7.548, 4.741, 1.692], [3.119, 1.64, 5.896], [3.241, 9.926, 10.466], [3.719, 6.149, 3.139], [8.912, 1.237, 2.088], [9.228, 9.743, 0.481], [8.543, 2.971, 6.135], [2.211, 4.825, 7.999], [6.373, 9.936, 9.63], [5.762, 0.711, 6.078], [1.488, 5.873, 5.682], [9.693, 6.543, 8.608], [5.071, 2.763, 7.428], [7.318, 6.183, 3.741], [5.127, 6.949, 5.006], [5.54, 8.616, 7.222]], "Si": [[8.867, 8.392, 1.318], [8.618, 2.268, 4.672], [3.715, 8.993, 1.166], [9.944, 0.621, 0.945], [7.071, 4.659, 3.276], [8.178, 9.875, 5.61], [4.517, 5.58, 4.48], [4.425, 1.456, 6.743], [9.949, 5.066, 9.223], [2.29, 4.685, 6.411], [2.669, 9.452, 4.217], [0.404, 2.169, 9.085], [0.926, 4.483, 1.384], [8.168, 7.575, 3.992], [9.633, 10.398, 7.383], [0.166, 7.847, 8.308], [1.675, 7.448, 5.968], [7.447, 5.665, 0.357], [3.998, 9.154, 6.934]]}}, "structure_relaxed_by_dft": {"cubic_cell_side_angstrom": 10.467, "positions_angstrom": {"Al": [[10.181, 2.876, 6.495], [6.26, 10.123, 7.886], [0.544, 7.14, 3.249], [7.517, 0.118, 2.65], [1.219, 6.904, 0.457], [2.401, 3.989, 9.516], [8.677, 2.926, 1.174], [5.037, 4.479, 7.222], [3.398, 0.875, 9.479], [1.974, 2.167, 4.658], [6.253, 7.213, 6.274]], "B": [[4.76, 2.984, 3.764], [4.831, 3.201, 9.769], [2.944, 3.236, 2.171], [2.742, 7.344, 8.554], [0.179, 0.5, 4.742], [6.21, 1.118, 4.886], [6.106, 1.674, 0.61], [4.683, 5.827, 9.671], [6.195, 7.467, 0.503], [2.781, 6.406, 2.294], [6.019, 9.849, 0.431], [1.783, 0.07, 2.554]], "N": [[9.823, 1.908, 10.317], [2.046, 2.175, 9.155], [7.705, 7.335, 0.549], [2.875, 7.843, 7.144], [10.295, 1.886, 4.605], [5.436, 1.869, 4.104], [4.42, 4.416, 9.305], [3.845, 4.715, 5.807], [8.189, 8.823, 2.796], [7.97, 10.263, 7.248], [6.229, 0.441, 1.365], [9.923, 10.081, 5.641], [1.758, 8.032, 4.354], [7.616, 0.687, 4.507], [0.769, 5.108, 10.254], [1.507, 0.286, 4.035], [1.446, 5.866, 2.25], [3.029, 9.757, 2.533], [4.85, 1.96, 10.262], [7.564, 8.246, 5.389], [1.534, 7.576, 9.255], [2.452, 3.681, 1.027], [5.801, 6.136, 0.022], [3.238, 2.902, 3.421], [4.118, 0.136, 7.869], [5.442, 4.312, 3.677], [5.383, 8.57, 0.907]], "O": [[6.228, 5.726, 7.211], [10.213, 3.692, 8.251], [7.998, 3.315, 3.549], [3.788, 9.523, 5.338], [1.31, 3.412, 5.903], [2.876, 7.432, 1.256], [7.043, 2.636, 0.556], [10.374, 1.388, 7.611], [0.275, 7.738, 6.7], [10.093, 3.756, 1.902], [0.933, 0.352, 1.545], [8.47, 4.744, 9.912], [10.235, 9.408, 8.499], [10.368, 7.681, 1.487], [3.854, 6.804, 9.198], [9.594, 6.862, 4.079], [7.566, 4.736, 1.682], [3.065, 1.611, 5.878], [3.2, 9.879, 10.413], [3.745, 6.133, 3.116], [8.87, 1.219, 2.083], [9.21, 9.71, 0.462], [8.495, 2.987, 6.075], [2.199, 4.829, 7.963], [6.331, 9.973, 9.596], [5.775, 0.685, 6.16], [1.472, 5.85, 5.623], [9.636, 6.568, 8.619], [5.019, 2.744, 7.408], [7.271, 6.146, 3.735], [5.103, 6.934, 5.008], [5.521, 8.582, 7.214]], "Si": [[8.846, 8.367, 1.304], [8.587, 2.245, 4.63], [3.71, 8.953, 1.142], [9.911, 0.634, 0.929], [7.043, 4.628, 3.25], [8.176, 9.808, 5.6], [4.517, 5.558, 4.464], [4.373, 1.434, 6.731], [9.903, 5.069, 9.185], [2.277, 4.675, 6.372], [2.677, 9.419, 4.185], [0.383, 2.18, 9.044], [0.94, 4.462, 1.386], [8.134, 7.528, 3.977], [9.631, 10.373, 7.347], [0.176, 7.842, 8.291], [1.652, 7.424, 5.934], [7.427, 5.65, 0.338], [3.979, 9.118, 6.917]]}}, "notes_on_the_results": {"known_limit": "Over the 6 cells of amorphous Si₄₇B₂₈Al₂₅ oxynitride with 47% N, 8 of the 71 B atoms have only two neighbours. The learned potential's fast quench often leaves such atoms, so boron's coordination here, and the properties that depend on it, needn't be a real glass's."}, "run_times": ["melt and quench on the learned potential PET-MAD-S 1.6 (with VASP's single points, to correct its pressure), 6 runs (101 atoms): 3,057 to 6,834 s each on 4 vCPUs (AMD EPYC, Intel Xeon).", "r²SCAN+rVV10 relaxation in VASP, 6 runs (101 atoms): 217 to 461 s each on 16 vCPUs (AMD EPYC, Intel Xeon).", "r²SCAN response to a field in VASP, 4 runs (101 atoms): 472 to 1,272 s each on 16 vCPUs (AMD EPYC, Intel Xeon).", "r²SCAN+rVV10 force constants in VASP, 4 runs (101 atoms): 513 to 750 s each on 16 vCPUs (AMD EPYC, Intel Xeon).", "r²SCAN+rVV10 elastic constants in VASP, 6 runs (101 atoms): 491 to 805 s each on 16 vCPUs (AMD EPYC, Intel Xeon).", "HSE06 levels in VASP, 4 runs (101 atoms): 95 to 109 s each on 16 vCPUs (AMD EPYC).", "r²SCAN optical spectrum in VASP, 4 runs (101 atoms): 329 to 607 s each on 16 vCPUs (AMD EPYC, Intel Xeon)."]}